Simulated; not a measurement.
{"formula": "Rb2Cu2PuS4", "space_group": "C2/m", "property": "band gap", "method": {"name": "HSE06, without phonons or spin–orbit coupling", "program": "dft", "known_error": "We have no test on such magnets, and in our tests on four magnetic dioxides of actinides HSE06 missed the measured gap by 0.3 eV on average."}, "notes": ["Whether the gap is direct is judged in the zone of the magnetic cell, which is 4 times as large as the crystal's primitive cell and folds its bands.", "Spin–orbit coupling, which is left out, splits a partly filled f shell, and may change this gap markedly.", "The remaining notes are on the crystal's structure and ground state.", "A partly filled 5f shell has several states in r²SCAN, and a calculation can end in one that is up to 0.1 eV per atom above the lowest, with another gap and another ranking of the magnetic orders.", "r²SCAN puts the filled 5f levels of plutonium too high and the empty ones too low, so the real gap may be much wider than r²SCAN's.", "r²SCAN can choose the wrong magnetic order, or give one to a crystal that really has none."], "caution": "The crystal's structure or ground state is in some doubt; see the notes after the results.", "values": {"band_gap_eV": 0.99, "gap_type": "indirect, but nearly direct", "least_direct_gap_eV": 1.01, "band_gap_with_spin_orbit_eV": null}, "structure": {"cell": {"a": 14.458, "b": 3.993, "c": 7.775, "beta": 109.19}, "sites": [["Rb", "4i", 0.1368, 0, 0.5611], ["Cu", "4i", 0.3199, 0, 0.0171], ["Pu", "2a", 0, 0, 0], ["S", "4i", 0.1974, 0, 0.1598], ["S", "4i", 0.4774, 0, 0.2231]], "relaxed_in": "r²SCAN", "starting_structure": "a calculated one from the Alexandria database"}, "ground_state": {"method": "r²SCAN", "program": "dft", "energy_above_hull_meV_per_atom": 0, "band_gap_eV": 0.34, "band_gap_with_spin_orbit_eV": 0.32, "magnetic_order": "antiferromagnetic", "kind_of_order_is_decided_in_this_method": false}, "notes_on_the_results": {"notes": ["HSE06 with spin–orbit coupling isn't set up here for magnets. The change that the coupling makes in r²SCAN would leave a gap of 0.97 eV, but what it does to this partly filled shell there needn't hold in HSE06.", "The remaining notes are on the crystal's structure and ground state.", "The ground state's moments on plutonium are the spins alone, without the orbital moments that spin–orbit coupling brings. The real moments on plutonium, and their order, may be quite different, or they may vanish.", "The magnetic order is undecided, since the lowest states are too close to rank with confidence.", "The gap depends on the order: in r²SCAN and on the same k-points, another state, with a net moment of 4.0 μB per formula unit, has a gap that is 0.11 eV narrower.", "The ground state's band edges weren't searched for again with spin–orbit coupling, so its gap with that may be too wide.", "A run with spin–orbit coupling can settle in several states, so it was started both afresh and from the saved density of a run without the coupling. The start from the density gives the values with the coupling, since it ended 22 meV per Pu atom below the fresh start, which had a gap of 0.18 eV. These starts can't rule out a still lower state. Each run that read the density was on the DFT code, and its time includes a repeat of the run that saved it."]}, "run_times": {"this_property": ["HSE06 single point with band energies, 2 runs (36 atoms, 8 k-points, bands at 5 k-points, spin-polarised): 29 to 35 min each on 32 vCPUs.", "PBEsol+U single point, 2 runs (36 atoms, 4 k-points, spin-polarised): 2.5 to 4.6 min each on 4 vCPUs (Intel Xeon).", "PBEsol+U search for the lowest filling of the orbitals (36 atoms, 4 k-points, spin-polarised, light settings): 9.0 min on 16 vCPUs (Intel Xeon).", "Together these used 37 vCPU-hours."]}}